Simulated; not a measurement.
{"formula": "Sc2MgTiC", "space_group": "P4/mmm", "property": "Bader charges", "method": {"name": "r²SCAN, with Bader's analysis of the density", "program": "our DFT code", "known_error": "In our tests on over 100 crystals, our DFT code's and VASP's mean charges of an element differed by 0.01 e in the median, and by about 0.3 e at most, in perchlorates, where our DFT code's match a calculation with all the electrons."}, "notes": ["A Bader charge is not an oxidation state: in a salt it's usually smaller, and in an alloy it also counts how the atoms share the space.", "Our own script averages the atoms' charges, and gives any maximum of the density on a bond between two like atoms of a non-metal or metalloid to those atoms.", "Electrons between the atoms, as in an electride, count as an atom's unless the density has a maximum there."], "caution": "The crystal's structure or ground state is in some doubt; see the notes after the results.", "values": {"mean_charges_e": {"Sc": 1.35, "Mg": -0.05, "Ti": -0.16, "C": -2.49}, "mean_basin_volumes_Å3": {"Sc": 13.5, "Mg": 19.8, "Ti": 25.1, "C": 18.6}}, "structure": {"cell": {"a": 4.607, "c": 4.264}, "sites": [["Sc", "2e", 0, 0.5, 0.5], ["Mg", "1a", 0, 0, 0], ["Ti", "1c", 0.5, 0.5, 0], ["C", "1d", 0.5, 0.5, 0.5]], "relaxed_in": "r²SCAN", "starting_structure": "a calculated one from the Alexandria database"}, "ground_state": {"method": "r²SCAN", "program": "our DFT code", "energy_above_hull_meV_per_atom": 77, "magnetic_order": "antiferromagnetic"}, "notes_on_the_results": {"notes": ["The remaining notes are on the crystal's structure and ground state.", "Only some starts reach its moments, and DFT often gives such a metal moments that the real one lacks, so this one's may not be real."]}, "run_times": {"this_property": ["Our DFT code, r²SCAN single point with Bader charges (10 atoms, 504 k-points, spin-polarised): 38 s on 16 vCPUs (Intel Xeon)."]}}